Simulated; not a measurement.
{"formula": "RaLa3Ni2O8", "space_group": "Amm2", "property": "magnetic ground state among collinear orders", "method": {"name": "r²SCAN+U (U = 2.4 eV on Ni)", "program": "dft", "known_error": "On oxides and halides with a U in our tests, it told rightly whether a magnet has a net moment or is an antiferromagnet in 158 of 184, missed measured ordered moments by 0.3 μB on average, and gave an order to 10 of 11 that really have none."}, "notes": ["The moments are spins alone, and a site's is that within a sphere whose radius is about 0.4 of its atom's shortest bond.", "A label such as Ni1 counts that element's sites, in the structure's order.", "The values with spin–orbit coupling rest on a further run, with no atom moved and the spins started along c. All the others leave it out.", "Nearly all the compounds of Ra from which the hull is built are copies of like elements' compounds, so a missing competing phase is likelier than usual.", "In our tests on oxides of divalent Mn or Ni, the gap in r²SCAN with a U was mostly too narrow, by up to 1.8 eV."], "caution": "Some of these results are doubtful; see the notes after them.", "structure": {"cell": {"a": 5.515, "b": 5.469, "c": 12.919}, "sites": [["Ra", "2a", 0, 0, 0], ["La", "2a", 0, 0, 0.2812], ["La", "2b", 0.5, 0, 0.5089], ["La", "2b", 0.5, 0, 0.7848], ["Ni", "2a", 0, 0, 0.6442], ["Ni", "2b", 0.5, 0, 0.1431], ["O", "2a", 0, 0, 0.4686], ["O", "2a", 0, 0, 0.7995], ["O", "2b", 0.5, 0, 0.3283], ["O", "2b", 0.5, 0, 0.9709], ["O", "8f", 0.2642, 0.2517, 0.1531]], "relaxed_in": "r²SCAN+U (U = 2.4 eV on Ni)", "starting_structure": "a guess, made by putting other elements into another crystal's structure, with its cell estimated from like compounds, by learned potentials and a fit to DFT's volumes"}, "values": {"magnetic_order": "ferromagnetic", "kind_of_order_is_decided_in_this_method": false, "net_moment_μB_per_formula_unit": 3.0, "magnetisation_T": 0.18, "site_moments_μB": {"Ni1": 1.54, "Ni2": 1.26, "O3": 0.06, "O4": 0.09}, "with_spin_orbit": {"sizes_of_spin_moments_μB": {"Ni": {"from": 1.26, "to": 1.54}}, "net_spin_moment_μB_per_formula_unit": 3.0}, "without_it_on_the_same_k_points": {"sizes_of_spin_moments_μB": {"Ni": {"from": 1.26, "to": 1.54}}, "net_spin_moment_μB_per_formula_unit": 3.0}, "list_of_orders": [{"order": "parallel spins", "energy_meV_per_magnetic_atom": 0}, {"order": "spins opposed in none of the Ni1–Ni2 pairs at 3.88 Å and all at 7.01 Å", "energy_meV_per_magnetic_atom": 0.0}, {"order": "spins opposed in 1/4 of the Ni1–Ni2 pairs at 3.88 Å and 3/4 at 7.01 Å", "energy_meV_per_magnetic_atom": 21}, {"order": "spins opposed in half of the Ni1–Ni2 pairs at 3.88 Å and none at 7.01 Å", "energy_meV_per_magnetic_atom": 42}, {"order": "spins opposed in all of the Ni1–Ni2 pairs at 3.88 Å and all at 7.01 Å", "energy_meV_per_magnetic_atom": 132}]}, "ground_state": {"method": "r²SCAN+U", "program": "dft", "energy_above_hull_meV_per_atom": 36}, "notes_on_the_results": {"notes": ["By their coarse meshes of k-points, the list's energies can be several meV off.", "The magnetic order is undecided, since the lowest states are too close to rank with confidence. One of them has opposed spins and no net moment, and the values are for another. The pairs that O bridges at over 140° are Ni–O–Ni at 3.88 Å (172°).", "No state is clearly lower than this one, of those found from 11 collinear starts. The list's distances and energies, per Ni, are from rougher runs with fewer k-points, on the structure relaxed from parallel spins. With the full k-points, and relaxed only where that promised a gain, the best other state lies 0.1 meV per Ni lower. That is so slight that parallel spins are shown by convention. The list leaves out further states, from +42 up.", "The electrons with a U may settle in several states, and this is the lowest that a search found in this cell."]}}